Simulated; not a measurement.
{"material": "amorphous Hf₀.₆La₀.₄O₁.₈ on Si", "family": "amorphous insulators on silicon, germanium and other cubic channels", "design": {"channel": "Si", "host": "Hf", "guest": "La", "share": 0.4, "nitrogen": 0}, "what": "one periodic stack of amorphous Hf₀.₆La₀.₄O₁.₈ and Si(001), with two interfaces", "formula": "Hf24La16O88Si88", "method": "A stack is periodic, with two abrupt interfaces on Si(001), and has no native oxide, interlayer, hydrogen or fixed charge. The insulator has just enough extra anions to take the electrons of the faces' cut bonds. The insulator was melted and quenched between the faces by the learned potential PET-MAD, with every mass set to 25 u, under restraints that keep the channel whole, its back bonds free of anions, the anions apart and the film unpolarised. Then r²SCAN relaxed it for up to about eight steps at one k-point, with the channel's inner planes held, and lined up the two sides by the potentials at their atoms. The insulator's edges are medians over 6 cells of the glass alone, which PET-MAD quenched and r²SCAN relaxed. They are from PBE0 with 1/ε∞ of exact exchange, in one snapshot of PET-MAD's zero-point and 300 K vibrations. The channel's edges are HSE06's at r²SCAN's lattice, with the valence edge raised as spin–orbit coupling raises r²SCAN's. The code is our DFT code, but for the channel's lattice and spin–orbit shift and the glass's ε∞, which are VASP's.", "check_against_measurements": {"summary": "This method failed its check, against internal photoemission from one group on 12 channels and photoemission from seven groups on silicon. Between channels, a change in the insulator's conduction edge over the channel's valence edge was 0.68 eV off (root mean square), where 0.5 was allowed and predicting no change gives 0.70. A change of insulator was 0.69 eV off for electrons, against 0.64, and 0.87 for holes, against 0.92. Without silica, both were about twice as far off as predicting no change. Against internal photoemission, the conduction edges of insulators other than silica lay 0.5 eV too low on silicon, on average, and 0.5 eV too high on germanium. Barriers for holes were 0.7 eV too high on average, and Al₂O₃'s and HfO₂'s on silicon 0.9 to 2.3 eV too high. Nine of the alloy channels weren't compared, SiGe among them. The channel's gap, which the barrier for electrons subtracts, is unchecked, as are the density, the permittivity and the bonds.", "properties": {}}, "caveats": ["The potential feels no long-range field, and it sets where the ions near the interface end up, and so the interface's dipole. Melting eight pairs again in r²SCAN moved their mean barriers by up to 0.7 eV, and the standard errors leave that out.", "A stack has a gap if r²SCAN gives it over 0.3 eV at its one k-point. The others are averaged in, and the mean is unsound if they are the majority.", "By our own rule, a cell is partly crystallised if its cations' strongest Bragg peak is over half a perfect crystal's. Glassy ones have 0.15 to 0.4 of it, and some lie between.", "The hybrid's gaps of these glasses can miss those of real films by about 2 eV either way. Silica's is 9.9 eV against a measured 8.9 (Afanas'ev and Stesmans, 2000)."], "against_photoemission": "This very pair wasn't compared. In the check's HfO₂ on Si, the insulator's conduction edge over the channel's valence edge is 0.65 eV below the median of 3 series of measurements (whose values span 0.1 eV), and the barrier for holes is 1.12 eV above the median of 6 series of measurements (whose values span 0.6 eV). In the check's Hf₀.₇Si₀.₃O₂ on Si, the insulator's conduction edge over the channel's valence edge is 0.37 eV below the median of 2 series of measurements (whose values span 0.5 eV), and the barrier for holes is 1.20 eV above the median of 2 series of measurements (whose values span 0.6 eV). In the check's Hf₀.₉Si₀.₁O₂ on Si, the insulator's conduction edge over the channel's valence edge is 0.25 eV below one group's measured value, and the barrier for holes is 0.63 eV above one group's measured value. This design may miss by another amount.", "this_stack": {"electron_barrier_ev": 1.871, "hole_barrier_ev": 2.845, "r2scan_gap_at_one_k_point_ev": 1.188}, "mean_of_all_stacks": {"electron_barrier_ev": 1.727, "hole_barrier_ev": 2.992, "percent_with_a_gap": 100.0}, "partly_crystallised": false, "strongest_bragg_peak_of_the_cations": 0.205, "mean_atom_of_the_channel_faces": {"bonds_to_insulator_anions": 2.0, "bonds_to_insulator_cations": 0.0, "bonds_along_the_face": 0.0, "share_with_under_four_bonds": 0.0}, "largest_force_left_ev_angstrom": 0.86, "quench_ps": 14.1, "structure_from_learned_potential": {"lattice_angstrom": [[10.88, 0.0, 0.0], [0.0, 10.88, 0.0], [0.0, 0.0, 31.154]], "sites_fractional": [["Si", 0.0281, 0.0222, 0.437], ["Si", 0.2318, 0.2328, 0.4351], ["Si", 0.9871, 0.4685, 0.4423], ["Si", 0.2734, 0.7684, 0.4384], ["Si", 0.485, 0.9684, 0.4341], ["Si", 0.7776, 0.2562, 0.4432], ["Si", 0.5164, 0.5174, 0.4375], ["Si", 0.729, 0.7218, 0.433], ["Si", 0.1228, 0.3727, 0.3925], ["Si", 0.3775, 0.1209, 0.3948], ["Si", 0.1336, 0.8774, 0.3944], ["Si", 0.3749, 0.6241, 0.3938], ["Si", 0.6273, 0.3653, 0.3986], ["Si", 0.8776, 0.1217, 0.3947], ["Si", 0.6238, 0.8648, 0.3893], ["Si", 0.8849, 0.6177, 0.3966], ["Si", 0.9977, 0.2479, 0.349], ["Si", 0.2519, 0.0014, 0.349], ["Si", 0.0026, 0.7503, 0.3517], ["Si", 0.2492, 0.4999, 0.3502], ["Si", 0.502, 0.2492, 0.3515], ["Si", 0.7505, 0.9994, 0.3501], ["Si", 0.4955, 0.745, 0.3473], ["Si", 0.7508, 0.4961, 0.3521], ["Si", 0.125, 0.125, 0.3056], ["Si", 0.375, 0.375, 0.3056], ["Si", 0.125, 0.625, 0.3056], ["Si", 0.375, 0.875, 0.3056], ["Si", 0.625, 0.125, 0.3056], ["Si", 0.875, 0.375, 0.3056], ["Si", 0.625, 0.625, 0.3056], ["Si", 0.875, 0.875, 0.3056], ["Si", 0.0, 0.0, 0.2619], ["Si", 0.25, 0.25, 0.2619], ["Si", 0.0, 0.5, 0.2619], ["Si", 0.25, 0.75, 0.2619], ["Si", 0.5, 0.0, 0.2619], ["Si", 0.75, 0.25, 0.2619], ["Si", 0.5, 0.5, 0.2619], ["Si", 0.75, 0.75, 0.2619], ["Si", 0.125, 0.375, 0.2183], ["Si", 0.375, 0.125, 0.2183], ["Si", 0.125, 0.875, 0.2183], ["Si", 0.375, 0.625, 0.2183], ["Si", 0.625, 0.375, 0.2183], ["Si", 0.875, 0.125, 0.2183], ["Si", 0.625, 0.875, 0.2183], ["Si", 0.875, 0.625, 0.2183], ["Si", 0.0, 0.25, 0.1746], ["Si", 0.25, 0.0, 0.1746], ["Si", 0.0, 0.75, 0.1746], ["Si", 0.25, 0.5, 0.1746], ["Si", 0.5, 0.25, 0.1746], ["Si", 0.75, 0.0, 0.1746], ["Si", 0.5, 0.75, 0.1746], ["Si", 0.75, 0.5, 0.1746], ["Si", 0.125, 0.125, 0.131], ["Si", 0.375, 0.375, 0.131], ["Si", 0.125, 0.625, 0.131], ["Si", 0.375, 0.875, 0.131], ["Si", 0.625, 0.125, 0.131], ["Si", 0.875, 0.375, 0.131], ["Si", 0.625, 0.625, 0.131], ["Si", 0.875, 0.875, 0.131], ["Si", 0.0069, 0.9918, 0.0872], ["Si", 0.2515, 0.2514, 0.0865], ["Si", 0.9991, 0.4994, 0.0857], ["Si", 0.2552, 0.7514, 0.0862], ["Si", 0.4968, 0.9986, 0.0868], ["Si", 0.7537, 0.2513, 0.0872], ["Si", 0.5049, 0.4937, 0.0861], ["Si", 0.7505, 0.7497, 0.0853], ["Si", 0.1243, 0.3724, 0.0419], ["Si", 0.3812, 0.1309, 0.0423], ["Si", 0.1375, 0.8775, 0.0395], ["Si", 0.3789, 0.6207, 0.0438], ["Si", 0.6373, 0.3755, 0.04], ["Si", 0.8804, 0.1197, 0.047], ["Si", 0.6142, 0.869, 0.0422], ["Si", 0.8819, 0.6298, 0.0404], ["Si", 0.0206, 0.2187, 0.0015], ["Si", 0.2457, 0.0277, 0.9954], ["Si", 0.0323, 0.7319, 0.9966], ["Si", 0.2347, 0.5181, 0.0009], ["Si", 0.5313, 0.2298, 0.9981], ["Si", 0.7316, 0.0158, 0.0072], ["Si", 0.5188, 0.7137, 0.9951], ["Si", 0.7453, 0.52, 0.9956], ["O", 0.4579, 0.7328, 0.9467], ["O", 0.0082, 0.3869, 0.5831], ["O", 0.7545, 0.1989, 0.4909], ["O", 0.2069, 0.7141, 0.4796], ["Hf", 0.3841, 0.3694, 0.5275], ["O", 0.2953, 0.7009, 0.7403], ["O", 0.9817, 0.8026, 0.5627], ["O", 0.6673, 0.9433, 0.6812], ["Hf", 0.9605, 0.6701, 0.7034], ["O", 0.5612, 0.0045, 0.4776], ["O", 0.7824, 0.7547, 0.8911], ["O", 0.2217, 0.0884, 0.7351], ["O", 0.9054, 0.4989, 0.8751], ["O", 0.0486, 0.4891, 0.4888], ["Hf", 0.7749, 0.1337, 0.8385], ["La", 0.6525, 0.0448, 0.7455], ["La", 0.6596, 0.7321, 0.6965], ["La", 0.1235, 0.6403, 0.5402], ["Hf", 0.5483, 0.3268, 0.8881], ["Hf", 0.096, 0.5462, 0.8691], ["La", 0.3251, 0.9081, 0.7022], ["O", 0.7277, 0.4048, 0.6095], ["Hf", 0.914, 0.3274, 0.9021], ["O", 0.0458, 0.5507, 0.6588], ["La", 0.5419, 0.9878, 0.9147], ["O", 0.3083, 0.4723, 0.9587], ["O", 0.1959, 0.5204, 0.8165], ["O", 0.04, 0.2891, 0.7487], ["O", 0.7783, 0.2599, 0.782], ["O", 0.9599, 0.8132, 0.6609], ["O", 0.0192, 0.7942, 0.751], ["O", 0.1955, 0.9631, 0.6467], ["O", 0.4827, 0.1727, 0.7409], ["Hf", 0.3715, 0.4435, 0.8121], ["O", 0.3609, 0.399, 0.8793], ["La", 0.0883, 0.2785, 0.5328], ["O", 0.4765, 0.5444, 0.768], ["O", 0.6425, 0.1483, 0.5961], ["O", 0.4298, 0.9575, 0.7702], ["Hf", 0.8792, 0.8948, 0.9135], ["O", 0.4536, 0.1635, 0.8792], ["O", 0.2809, 0.7728, 0.5745], ["Hf", 0.8498, 0.7616, 0.6102], ["O", 0.9456, 0.2536, 0.9587], ["O", 0.8145, 0.6336, 0.7424], ["Hf", 0.8679, 0.2472, 0.7256], ["O", 0.0688, 0.5608, 0.7408], ["O", 0.9026, 0.0785, 0.716], ["O", 0.4357, 0.921, 0.86], ["O", 0.7921, 0.9459, 0.9672], ["O", 0.8196, 0.6268, 0.6572], ["O", 0.011, 0.9428, 0.8743], ["O", 0.9254, 0.3578, 0.6774], ["La", 0.4324, 0.6654, 0.6024], ["La", 0.2094, 0.8751, 0.8835], ["O", 0.7453, 0.9683, 0.5332], ["Hf", 0.6019, 0.3396, 0.6516], ["O", 0.1374, 0.133, 0.982], ["O", 0.2402, 0.8179, 0.8146], ["O", 0.4266, 0.2766, 0.6592], ["Hf", 0.3026, 0.3617, 0.6207], ["Hf", 0.4125, 0.0935, 0.815], ["O", 0.2527, 0.4695, 0.5602], ["O", 0.7539, 0.7874, 0.4788], ["O", 0.8552, 0.011, 0.8005], ["O", 0.6627, 0.7877, 0.6117], ["Hf", 0.6218, 0.974, 0.6206], ["O", 0.4448, 0.963, 0.6384], ["O", 0.5206, 0.9637, 0.5571], ["O", 0.5673, 0.4888, 0.6882], ["Hf", 0.9293, 0.965, 0.5438], ["O", 0.9985, 0.7918, 0.9503], ["Hf", 0.0981, 0.4126, 0.7039], ["O", 0.5707, 0.6811, 0.5397], ["Hf", 0.3251, 0.235, 0.7249], ["Hf", 0.1459, 0.6911, 0.7829], ["O", 0.2821, 0.4213, 0.7315], ["Hf", 0.8999, 0.4714, 0.6236], ["La", 0.0, 0.0257, 0.6523], ["O", 0.2743, 0.2954, 0.4806], ["O", 0.3868, 0.8642, 0.4536], ["La", 0.6767, 0.4588, 0.7743], ["O", 0.9794, 0.972, 0.4825], ["O", 0.7993, 0.4802, 0.9486], ["O", 0.2162, 0.6494, 0.9003], ["O", 0.4137, 0.6095, 0.8485], ["O", 0.7458, 0.012, 0.8871], ["O", 0.9466, 0.2056, 0.8555], ["O", 0.6995, 0.2507, 0.6939], ["Hf", 0.7422, 0.5786, 0.8904], ["O", 0.1889, 0.2898, 0.6652], ["O", 0.5392, 0.2768, 0.5223], ["La", 0.6711, 0.4953, 0.5432], ["O", 0.454, 0.7219, 0.678], ["O", 0.2933, 0.2365, 0.5694], ["O", 0.8759, 0.3686, 0.4538], ["O", 0.6389, 0.6257, 0.9856], ["O", 0.6007, 0.0973, 0.8186], ["O", 0.1285, 0.6185, 0.9871], ["La", 0.8402, 0.7823, 0.8032], ["La", 0.2575, 0.2283, 0.9096], ["O", 0.7089, 0.5971, 0.8283], ["O", 0.1228, 0.1365, 0.4522], ["O", 0.098, 0.3741, 0.8965], ["O", 0.8405, 0.9564, 0.6065], ["O", 0.3152, 0.5267, 0.6499], ["O", 0.3261, 0.2628, 0.7947], ["O", 0.3085, 0.0031, 0.9481], ["O", 0.6554, 0.8259, 0.7657], ["O", 0.2347, 0.0842, 0.8468], ["O", 0.5447, 0.3729, 0.8256], ["Hf", 0.3911, 0.5655, 0.7083], ["O", 0.4647, 0.4874, 0.4855], ["La", 0.071, 0.0977, 0.7972], ["La", 0.2976, 0.9862, 0.5847], ["Hf", 0.3897, 0.5777, 0.9105], ["O", 0.573, 0.5077, 0.9071], ["O", 0.8503, 0.5973, 0.5743], ["O", 0.0227, 0.6841, 0.8338], ["La", 0.4643, 0.7713, 0.8042], ["Hf", 0.6149, 0.845, 0.5168], ["O", 0.0487, 0.083, 0.5683], ["Hf", 0.6257, 0.1234, 0.5322], ["O", 0.4846, 0.2718, 0.951], ["O", 0.6326, 0.611, 0.4479], ["O", 0.7297, 0.2868, 0.8844], ["O", 0.6281, 0.1134, 0.9857], ["O", 0.4808, 0.4365, 0.5858]]}, "structure_after_r2scan": {"lattice_angstrom": [[10.88, 0.0, 0.0], [0.0, 10.88, 0.0], [0.0, 0.0, 31.154]], "sites_fractional": [["Si", 0.0272, 0.0244, 0.4373], ["Si", 0.2293, 0.2353, 0.4357], ["Si", 0.9862, 0.4715, 0.4412], ["Si", 0.2762, 0.7707, 0.4373], ["Si", 0.4828, 0.9749, 0.4317], ["Si", 0.7762, 0.2607, 0.4419], ["Si", 0.516, 0.5202, 0.4359], ["Si", 0.7279, 0.7243, 0.4333], ["Si", 0.1226, 0.3743, 0.3925], ["Si", 0.3733, 0.1249, 0.394], ["Si", 0.1337, 0.8801, 0.3948], ["Si", 0.3742, 0.6253, 0.3929], ["Si", 0.6264, 0.3675, 0.3979], ["Si", 0.8769, 0.1229, 0.3949], ["Si", 0.624, 0.8678, 0.3892], ["Si", 0.884, 0.6214, 0.3968], ["Si", 0.9979, 0.2483, 0.349], ["Si", 0.2507, 0.0019, 0.3485], ["Si", 0.0034, 0.7517, 0.3516], ["Si", 0.2491, 0.4998, 0.3496], ["Si", 0.5019, 0.2502, 0.3508], ["Si", 0.7515, 0.0003, 0.3497], ["Si", 0.4964, 0.7461, 0.3471], ["Si", 0.7513, 0.4978, 0.3518], ["Si", 0.125, 0.125, 0.3056], ["Si", 0.375, 0.375, 0.3056], ["Si", 0.125, 0.625, 0.3056], ["Si", 0.375, 0.875, 0.3056], ["Si", 0.625, 0.125, 0.3056], ["Si", 0.875, 0.375, 0.3056], ["Si", 0.625, 0.625, 0.3056], ["Si", 0.875, 0.875, 0.3056], ["Si", 0.0, 0.0, 0.2619], ["Si", 0.25, 0.25, 0.2619], ["Si", 0.0, 0.5, 0.2619], ["Si", 0.25, 0.75, 0.2619], ["Si", 0.5, 0.0, 0.2619], ["Si", 0.75, 0.25, 0.2619], ["Si", 0.5, 0.5, 0.2619], ["Si", 0.75, 0.75, 0.2619], ["Si", 0.125, 0.375, 0.2183], ["Si", 0.375, 0.125, 0.2183], ["Si", 0.125, 0.875, 0.2183], ["Si", 0.375, 0.625, 0.2183], ["Si", 0.625, 0.375, 0.2183], ["Si", 0.875, 0.125, 0.2183], ["Si", 0.625, 0.875, 0.2183], ["Si", 0.875, 0.625, 0.2183], ["Si", 0.0, 0.25, 0.1746], ["Si", 0.25, 0.0, 0.1746], ["Si", 0.0, 0.75, 0.1746], ["Si", 0.25, 0.5, 0.1746], ["Si", 0.5, 0.25, 0.1746], ["Si", 0.75, 0.0, 0.1746], ["Si", 0.5, 0.75, 0.1746], ["Si", 0.75, 0.5, 0.1746], ["Si", 0.125, 0.125, 0.131], ["Si", 0.375, 0.375, 0.131], ["Si", 0.125, 0.625, 0.131], ["Si", 0.375, 0.875, 0.131], ["Si", 0.625, 0.125, 0.131], ["Si", 0.875, 0.375, 0.131], ["Si", 0.625, 0.625, 0.131], ["Si", 0.875, 0.875, 0.131], ["Si", 0.0042, 0.9942, 0.088], ["Si", 0.249, 0.2538, 0.0871], ["Si", 0.9965, 0.5028, 0.0861], ["Si", 0.2533, 0.7522, 0.0868], ["Si", 0.4954, 0.0003, 0.0872], ["Si", 0.7514, 0.2537, 0.0882], ["Si", 0.5028, 0.4961, 0.0867], ["Si", 0.7483, 0.7514, 0.0855], ["Si", 0.1207, 0.3752, 0.0429], ["Si", 0.3792, 0.1344, 0.0436], ["Si", 0.1336, 0.8794, 0.0412], ["Si", 0.3755, 0.6212, 0.0442], ["Si", 0.6353, 0.3786, 0.0414], ["Si", 0.8766, 0.1225, 0.0484], ["Si", 0.6113, 0.8709, 0.0423], ["Si", 0.8791, 0.6336, 0.0403], ["Si", 0.0162, 0.2215, 0.0036], ["Si", 0.2413, 0.0288, 0.9991], ["Si", 0.0288, 0.7387, 0.9971], ["Si", 0.2281, 0.5211, 0.0017], ["Si", 0.5271, 0.2368, 0.9996], ["Si", 0.7271, 0.0222, 0.0085], ["Si", 0.5146, 0.7149, 0.996], ["Si", 0.7411, 0.5226, 0.9967], ["O", 0.4522, 0.7357, 0.9478], ["O", 0.0082, 0.3837, 0.5886], ["O", 0.7487, 0.2078, 0.49], ["O", 0.209, 0.719, 0.4788], ["Hf", 0.3776, 0.3841, 0.5277], ["O", 0.2876, 0.7163, 0.7462], ["O", 0.9743, 0.81, 0.5628], ["O", 0.6411, 0.9636, 0.6813], ["Hf", 0.9507, 0.6802, 0.705], ["O", 0.5541, 0.023, 0.4747], ["O", 0.7689, 0.7541, 0.897], ["O", 0.1954, 0.0786, 0.7441], ["O", 0.8931, 0.4989, 0.875], ["O", 0.0426, 0.4938, 0.4887], ["Hf", 0.7608, 0.141, 0.8402], ["La", 0.6284, 0.0655, 0.7459], ["La", 0.649, 0.7453, 0.6962], ["La", 0.1179, 0.6518, 0.5389], ["Hf", 0.5389, 0.3294, 0.8881], ["Hf", 0.0832, 0.5504, 0.8693], ["La", 0.3307, 0.9371, 0.7011], ["O", 0.7224, 0.4122, 0.6138], ["Hf", 0.9051, 0.3299, 0.9039], ["O", 0.04, 0.5621, 0.6602], ["La", 0.5319, 0.9791, 0.9213], ["O", 0.295, 0.4715, 0.9585], ["O", 0.1876, 0.5311, 0.8181], ["O", 0.0484, 0.2964, 0.7492], ["O", 0.7786, 0.272, 0.7871], ["O", 0.95, 0.8233, 0.6626], ["O", 0.0027, 0.8054, 0.7543], ["O", 0.1897, 0.9902, 0.6489], ["O", 0.445, 0.166, 0.7232], ["Hf", 0.3622, 0.4519, 0.8117], ["O", 0.3528, 0.4031, 0.8799], ["La", 0.0821, 0.2871, 0.5334], ["O", 0.4691, 0.5583, 0.77], ["O", 0.6505, 0.1461, 0.5935], ["O", 0.4223, 0.976, 0.7757], ["Hf", 0.8657, 0.8978, 0.914], ["O", 0.4468, 0.1628, 0.8869], ["O", 0.2668, 0.7882, 0.5734], ["Hf", 0.8446, 0.7661, 0.6112], ["O", 0.9448, 0.256, 0.9601], ["O", 0.8037, 0.6445, 0.7436], ["Hf", 0.8712, 0.2587, 0.7309], ["O", 0.0626, 0.5738, 0.7424], ["O", 0.8833, 0.0928, 0.7142], ["O", 0.425, 0.9225, 0.864], ["O", 0.7891, 0.9561, 0.968], ["O", 0.8137, 0.6333, 0.6591], ["O", 0.9964, 0.9404, 0.8728], ["O", 0.9235, 0.3685, 0.6815], ["La", 0.4208, 0.6885, 0.6034], ["La", 0.194, 0.8741, 0.8903], ["O", 0.7357, 0.972, 0.5309], ["Hf", 0.6, 0.363, 0.658], ["O", 0.1336, 0.1341, 0.9852], ["O", 0.2121, 0.8444, 0.818], ["O", 0.4402, 0.2928, 0.645], ["Hf", 0.2967, 0.3719, 0.6218], ["Hf", 0.397, 0.0872, 0.8267], ["O", 0.2447, 0.4821, 0.5609], ["O", 0.7518, 0.7888, 0.4792], ["O", 0.836, 0.0176, 0.8012], ["O", 0.6578, 0.7902, 0.6163], ["Hf", 0.6162, 0.9781, 0.6182], ["O", 0.4348, 0.9545, 0.6326], ["O", 0.5135, 0.9737, 0.554], ["O", 0.5563, 0.5135, 0.6914], ["Hf", 0.9185, 0.9699, 0.543], ["O", 0.9969, 0.8023, 0.9508], ["Hf", 0.0964, 0.4271, 0.7051], ["O", 0.5642, 0.7019, 0.5409], ["Hf", 0.2867, 0.2339, 0.7354], ["Hf", 0.1321, 0.7067, 0.7856], ["O", 0.2793, 0.4323, 0.7392], ["Hf", 0.8965, 0.4768, 0.6255], ["La", 0.9877, 0.0362, 0.6523], ["O", 0.2715, 0.3, 0.4808], ["O", 0.3936, 0.8647, 0.453], ["La", 0.6682, 0.4679, 0.774], ["O", 0.976, 0.9717, 0.4822], ["O", 0.7941, 0.4805, 0.9499], ["O", 0.2052, 0.6509, 0.9014], ["O", 0.4021, 0.6169, 0.8496], ["O", 0.7284, 0.0082, 0.8867], ["O", 0.9334, 0.1995, 0.8602], ["O", 0.6914, 0.2873, 0.7054], ["Hf", 0.7315, 0.5794, 0.8911], ["O", 0.1998, 0.2987, 0.6717], ["O", 0.5322, 0.2893, 0.5274], ["La", 0.6584, 0.5081, 0.5458], ["O", 0.4404, 0.738, 0.6821], ["O", 0.2816, 0.2492, 0.5693], ["O", 0.8765, 0.3705, 0.4521], ["O", 0.6345, 0.6276, 0.9862], ["O", 0.5827, 0.124, 0.8197], ["O", 0.1249, 0.6248, 0.9882], ["La", 0.8205, 0.7887, 0.8036], ["La", 0.2487, 0.2419, 0.916], ["O", 0.6971, 0.6094, 0.8298], ["O", 0.1219, 0.1378, 0.4535], ["O", 0.0878, 0.3792, 0.8973], ["O", 0.83, 0.9594, 0.6061], ["O", 0.3059, 0.5351, 0.6535], ["O", 0.3278, 0.2593, 0.7993], ["O", 0.3016, 0.9979, 0.9521], ["O", 0.638, 0.8378, 0.7657], ["O", 0.2208, 0.0921, 0.8574], ["O", 0.5362, 0.3846, 0.8262], ["Hf", 0.3791, 0.5806, 0.7112], ["O", 0.4604, 0.4917, 0.4834], ["La", 0.0577, 0.0673, 0.8055], ["La", 0.2866, 0.0021, 0.5838], ["Hf", 0.3808, 0.5788, 0.9109], ["O", 0.5631, 0.5095, 0.9084], ["O", 0.8523, 0.6012, 0.5766], ["O", 0.0074, 0.6881, 0.8354], ["La", 0.4492, 0.7787, 0.8031], ["Hf", 0.6028, 0.8568, 0.5114], ["O", 0.0356, 0.0914, 0.5671], ["Hf", 0.619, 0.133, 0.5309], ["O", 0.4788, 0.287, 0.9539], ["O", 0.6303, 0.6142, 0.4475], ["O", 0.7194, 0.2909, 0.8869], ["O", 0.6228, 0.1193, 0.9869], ["O", 0.4759, 0.4729, 0.5816]]}, "definitions": "The barrier for holes is the channel's valence edge less the insulator's, and that for electrons is the insulator's conduction edge less the channel's. By our own rule, the glass's valence edge passes over one filled level for every 20 anions, which in oxides usually puts it 0.2 to 0.7 eV under the highest, and with nitrogen can put it further. Its conduction edge passes over up to as many empty levels that are spread over fewer than ten atoms.", "run_times": ["r²SCAN and HSE06 on the channel's crystal in our DFT code (8 atoms): 26 s on 16 vCPUs (Intel Xeon).", "melt, quench and vibrations of the glass with PET-MAD, 6 runs (98 atoms): 1,473 to 1,861 s each on 4 vCPUs (AMD EPYC).", "r²SCAN relaxation of the glass in our DFT code, 6 runs (98 atoms): 194 to 507 s each on 16 vCPUs (AMD EPYC, Intel Xeon).", "levels of the glass in our DFT code, once with HSE06 and twice with dielectric-dependent PBE0, 6 runs (98 atoms): 481 to 1,260 s each on 16 vCPUs (AMD EPYC, Intel Xeon).", "melt and quench of the insulator on the channel with PET-MAD, 10 runs (216 atoms): 485 to 1,063 s each on 16 vCPUs (AMD EPYC, Intel Xeon).", "r²SCAN relaxation of the stack in our DFT code, 10 runs (216 atoms): 216 to 613 s each on 16 vCPUs (Intel Xeon)."]}